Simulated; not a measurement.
{"formula": "Sr3(BO3)2", "space_group": "R-3c", "property": "surface energy and band edges", "of": {"face": "(1 0 -1 1)", "termination": "O, with SrBO at 0.94 Å beneath it as cut"}, "method": {"name": "r²SCAN on a slab, with HSE06 for the band edges that are marked so", "program": "dft", "known_error": "In our tests on ten faces, ionisation energies were on average 0.4 eV off in HSE06 and 0.8 in r²SCAN, and up to 1.1 and 1.7 too low (MgO), and seven faces' affinities 0.3 and 0.4 eV off on average, and up to 0.9 and 1.2; the surface energy is untested."}, "notes": ["The band edges are the crystal's own, and leave out the face's states in the gap.", "The cut isn't flat, but goes round some atoms.", "The cut breaks 26.9 Sr–O (2.50 to 2.92 Å) bonds per nm², for the two new faces together.", "The slab is bare and stoichiometric. A learned potential (PET-OMat) chose its cut and starting positions, from which r²SCAN relaxed it, with its middle held. A reconstruction may have been missed.", "The remaining notes are on the crystal's structure and ground state.", "The gap in r²SCAN is typically 20 to 30% too narrow, by our tests."], "caution": "Some of these results are doubtful; see the notes after them.", "structure": {"cell": {"a": 9.055, "c": 12.534}, "sites": [["Sr", "18e", 0.3547, 0, 0.25], ["B", "12c", 0, 0, 0.1156], ["O", "36f", 0.01, 0.1581, 0.3857]], "relaxed_in": "r²SCAN", "starting_structure": "a measured one from the Crystallography Open Database", "slab": {"atoms": 132, "thickness_A": 19.9, "surface_cell": {"a": 9.05, "b": 9.86, "gamma": 90.0}}}, "values": {"surface_energy_J_per_m2": 1.16, "ionisation_energy_eV": 4.06, "electron_affinity_eV": -1.13, "ionisation_energy_hse06_eV": 4.85, "electron_affinity_hse06_eV": -1.44, "gap_at_face_eV": 3.24, "filled_surface_states_above_valence_top_eV": 0.1, "empty_surface_states_below_conduction_bottom_eV": 1.84, "tensile_surface_stress_averaged_over_directions_N_per_m": -0.4, "outer_atoms_move_out_from_slab_middle_A": {"O": {"least": -1.75, "greatest": -0.9}}}, "ground_state": {"method": "r²SCAN", "program": "dft", "energy_above_hull_meV_per_atom": 0, "magnetic_order": "none"}, "notes_on_the_results": {"notes": ["Relaxing doubles the face's cell.", "It moves O atoms by up to 1.8 Å, so the values are of a face that has rearranged, and may no longer end as it was cut.", "The lowest of the face's empty states lies only 0.72 eV under the vacuum level, and so may reach well outside the face.", "The surface stress isn't converged with thickness: a thinner slab gives -0.6 N/m."]}, "run_times": {"this_property": ["The learned potential PET-OMat, first guess at the structure, which DFT may not use (22 atoms): 10 s on 4 vCPUs (Intel Xeon).", "The learned potential PET-OMat, screening and relaxations of candidate slabs, 3 runs (at most 128 atoms): from 2.0 min (1 face) to 11 min (12 faces) on 16 vCPUs, summing to 19 min.", "r²SCAN relaxation in a fixed cell, 6 runs (cell with vacuum): from 14 s (66 atoms, 4 k-points, 5 steps) to 1.8 min (132 atoms, 4 k-points, 6 steps) on 16 vCPUs (AMD EPYC), summing to 4.9 min.", "r²SCAN single point, 10 runs: from 11 s (44 atoms, 36 k-points) to 78 s (132 atoms, 9 k-points, cell with vacuum) on 16 vCPUs (AMD EPYC), summing to 5.0 min.", "r²SCAN single point, 2 runs (22 atoms): 7 s (54 k-points) and 15 s (45 k-points) on 4 vCPUs (AMD EPYC).", "r²SCAN single point with band energies, 3 runs (9 k-points, cell with vacuum): from 57 s (110 atoms, bands at 6 k-points) to 2.6 min (132 atoms, bands at 14 k-points) on 16 vCPUs (AMD EPYC), summing to 4.9 min.", "r²SCAN single point with band energies (22 atoms, 3×3×3 k-mesh, bands at 1 k-point): 7 s on 4 vCPUs (AMD EPYC).", "HSE06 single point with band energies (22 atoms, 3×3×3 k-mesh, bands at 1 k-point): 18 s on 16 vCPUs (AMD EPYC).", "HSE06 single point, 2 runs (66 atoms, 4 k-points, cell with vacuum): 8.3 to 23 min each on 16 vCPUs (AMD EPYC).", "HSE06 single point (88 atoms, 4 k-points, cell with vacuum): 36 min on 32 vCPUs (AMD EPYC).", "Together these used 36 vCPU-hours.", "These runs were for 3 cuts of its faces together."]}}